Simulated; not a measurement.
{"step": "SiBr3I* → SiBr3* + I*", "face": "C54-TiSi₂(111)", "about": "Part of a network of reactions for the thermal atomic layer deposition of TiSi2 on itself. The slab was cut from the crystal at rev-vdW-DF2's lattice (a = 4.805, b = 8.267, c = 8.541 Å), and is 6.9 Å thick, with its lowest 42% of atoms held and Si outermost. In rev-vdW-DF2 it had the lowest surface energy of 26 endings of 9 low-index faces that aren't polar, each in its smallest cell, at chemical potentials midway between those of the film's equilibria with its two neighbouring solids. In rev-vdW-DF2's tests of this slab with Cl, CO and an adatom, a finer k-mesh than the energies' moved an energy of adsorption by up to 0.01 eV (1.1%), a wider cell (where the site was the same) by 0.006 eV (0.5%), and more held layers by 0.04 eV (3.5%), where the percentages are of those energies' mean size. The film is taken to be this form of the crystal, though it may grow in another, or be amorphous.", "method": "Plane-wave PAW DFT in our DFT code. rev-vdW-DF2 made the structures and vibrations, from starts that learned potentials proposed, and r²SCAN+rVV10, optB88-vdW and RPBE are single points on those structures. optB88-vdW is close kin to rev-vdW-DF2, so their agreement shows little, and RPBE has no dispersion, so it binds large fragments too weakly. A star marks what is adsorbed. Each fragment is alone in its cell on a clean face, where a film that grows is crowded and rough. Energies are electronic, with no zero-point energy unless they say so. The slab is Ti24Si48, with its lowest 30 atoms held, in a cell of 1.36 nm² by 25 Å, with a dipole correction. Its k-mesh is 2×2 shifted for structures and 3×3 for energies, which are extrapolated from a Gaussian smearing of 0.2 eV. Each energy had a search for lower electronic states. rev-vdW-DF2's also tested for a magnet, and the other methods have spin only where it found one. Wavenumbers are with the slab held still, so by the reduced mass the stretch of a bond to one of its atoms is too low, by up to about half where that atom is much the lighter. Reactants and products are each at their lowest found, and apart, from runs that aren't among those timed here. For a metal complex that any cycle doses, a whole silane, H2, O2, O3 and N2O, that is only among the forms in which it lands from the gas. Free molecules and solids were relaxed in rev-vdW-DF2 too, in cells and meshes of their own, and each method has one cutoff for them and the slab. Atoms count as bonded within 1.22 times the sum of their covalent radii plus 0.1 Å, and hollows of different stacking aren't told apart.", "search": "The learned potential PET-MAD began 18 scans and 40 guesses with the bonds half made, and refined the lowest, which it also tried at 24 other places. Another learned potential climbed from 32 copies of the lowest tops. DFT tried 3 of the lowest paths, and a lower one may exist. Moves between sites and conformers are taken to be faster than the step. One calculator jumped between all these structures, which is the likely cause of any warning on its trajectory's energy.", "known_errors": ["Against 15 barriers of small molecules on Ru, Rh, Ir and NiAl, derived from measurements (three are those of functionals that match molecular beams, one of them RPBE), the mean absolute error was 0.41 eV (46% of the mean size) in rev-vdW-DF2, 0.50 (55%) in r²SCAN+rVV10, 0.35 (39%) in optB88-vdW and 0.16 (18%) in RPBE. On average rev-vdW-DF2 put the 7 from the gas 0.56 eV (77%) too low, the 5 splittings on the surface 0.29 eV (31%) too low and the 3 recombinations 0.28 eV (22%) too high. In rev-vdW-DF2, 29 differences between them of over 0.2 eV (0.87 on average) were 58% off, and 86% had the right sign. So rev-vdW-DF2 missed our pass mark (0.2 eV and 25%, with differences under 50% off and 85% right in sign). RPBE met it. Trends between faces are barely tested. No measured case had a halogen, a precursor or a large ligand, or was on Mo or a silicide.", "A random 162 steps were searched again on PET-MAD alone, about three times as hard and from another seed. In rev-vdW-DF2 its top was over 0.1 eV lower (about 14% of a typical barrier) in 24, and that much higher in 11. Only 10 of the lower ones were converged saddles that lead to the products, and those were at most 0.5 eV lower.", "As a test of the program alone, VASP made r²SCAN+rVV10 single points on the same structures for 1099 steps of smaller fragments without spin. Its barriers differed from our DFT code's by a mean 0.004 eV (0.6% of their mean size), and by at most 0.03."], "outcome": "The top is a saddle that was converged on DFT's forces, with a negative curvature along its mode. DFT relaxations from its two sides gave the structures before and after it. Those could stop at 0.05 eV/Å, so either may be a shelf and no true minimum.", "top_above_the_reactants_eV": {"rev-vdW-DF2": 0.15, "r²SCAN+rVV10": 0.24, "optB88-vdW": 0.17, "RPBE": 0.27, "range": "0.12 eV, 58% of their mean size (0.09 eV without RPBE)"}, "top_above_the_free_molecule_eV": {"rev-vdW-DF2": -0.39, "r²SCAN+rVV10": -0.27, "optB88-vdW": -0.46, "RPBE": 0.64, "range": "1.10 eV, 250% of their mean size (0.19 eV without RPBE)", "signs": "differ, but only by RPBE's"}, "reaction_energy_eV": {"rev-vdW-DF2": -1.26, "r²SCAN+rVV10": -1.18, "optB88-vdW": -1.2, "RPBE": -0.89, "range": "0.37 eV, 33% of their mean size (0.08 eV without RPBE)", "signs": "agree"}, "rates": {"about": "By transition-state theory, at kT/h over the highest in free energy of the top and the two sides, with no tunnelling, diffusion or count of equivalent paths. Where two fragments meet, a constant is per site, and is to be multiplied by both coverages. The adsorbate's atoms vibrate harmonically on a rigid slab, with imaginary modes and those under 50 cm⁻¹ raised to that, which understates the entropy of what is loosely bound.", "°C": [200, 300, 400], "forward": {"rev-vdW-DF2_zero_point_change_to_the_top_eV": -0.02, "rev-vdW-DF2_prefactor_over_the_top_at_300_°C_per_s": "3.0e+12", "log10_rate_constant_per_s": {"rev-vdW-DF2": [11.0, 11.3, 11.5], "r²SCAN+rVV10": [10.1, 10.5, 10.8], "optB88-vdW": [10.8, 11.1, 11.3], "RPBE": [9.7, 10.2, 10.6], "range": [1.3, 1.1, 0.9], "range_without_RPBE": [0.9, 0.8, 0.7]}}, "backward": {"rev-vdW-DF2_zero_point_change_to_the_top_eV": 0.0, "rev-vdW-DF2_prefactor_over_the_top_at_300_°C_per_s": "2.2e+12", "log10_rate_constant_per_s": {"rev-vdW-DF2": [-2.7, 0.0, 1.8], "r²SCAN+rVV10": [-2.8, -0.2, 1.7], "optB88-vdW": [-2.2, 0.3, 2.1], "RPBE": [0.0, 2.1, 3.7], "range": [2.8, 2.3, 2.0], "range_without_RPBE": [0.6, 0.5, 0.4]}}, "from_the_gas": {"about": "Of an ideal gas that is trapped at every collision, and then either leaves or takes this step, on 15 sites a nm².", "collisions_per_site_and_s_at_10_Pa": [4100.0, 3700.0, 3400.0], "log10_chance_per_collision": {"rev-vdW-DF2": [-1.0, -1.5, -1.8], "r²SCAN+rVV10": [-2.3, -2.6, -2.8], "optB88-vdW": [-0.5, -1.0, -1.4], "RPBE": [-12.0, -10.6, -9.6], "range": [11.5, 9.6, 8.2], "range_without_RPBE": [1.8, 1.6, 1.4]}}}, "in_rev-vdW-DF2": {"apart": {"SiBr3I*": "I to 1 Ti", "SiBr3*": "Si to 1 Si and 1 Ti", "I*": "I to 1 Si and 1 Ti"}, "along_the_path": {"before": {"eV_against_the_top_on_the_structures_mesh": -0.14, "parting_Si2–I5_Å": 2.53, "bonded": "I to 1 Ti"}, "top": {"eV_against_the_top_on_the_structures_mesh": 0.0, "parting_Si2–I5_Å": 2.72, "bonded": "I to 1 Si and 1 Ti"}, "after": {"eV_against_the_top_on_the_structures_mesh": -0.94, "parting_Si2–I5_Å": 3.76, "bonded": "Br to 1 Ti; Si to 1 Si; I to 1 Si and 1 Ti"}}, "at_the_top": {"bonds_to_the_slab_Å": {"I5–Ti(s)": [2.89], "I5–Si(s)": [3.03]}, "own_bonds_Å": {"Br1–Si2": 2.26, "Si2–Br3": 2.26, "Si2–Br4": 2.25, "Si2–I5": 2.72}, "bader_charge_e": -0.3, "bader_charges_e": {"Br1": -0.61, "Si2": 1.8, "Br3": -0.61, "Br4": -0.62, "I5": -0.26}, "work_function_eV": {"clean": 4.68, "with_it": 5.0}, "d_band_centre_of_the_bonded_atoms_when_clean_eV": 1.13, "largest_move_of_a_slab_atom_Å": 0.14, "wavenumbers_cm-1": "51i 11 15 30 38 43 62 73 81 104 109 154 333 390 415", "structure_Å": "Br1 0.00 0.00 2.86; Si2 -2.24 -0.21 3.09; Br3 -3.28 1.79 2.99; Br4 -2.51 -0.87 5.22; I5 -3.59 -2.30 1.99; Ti(s) -3.51 -2.13 -0.89; Si(s) -5.16 -3.93 -0.02"}}, "notes": ["SiBr3I* is taken as it lands from the gas, with no full bond from its Si to the slab. A form with one may be much lower, and may be the one in which it lands on another face.", "In RPBE the reactant lies above the free molecule at this structure, so that method's rates here mean little."], "run_times": ["a search for a fragment's poses with the learned potential PET-MAD (77 atoms): 395 s on 16 vCPUs (AMD EPYC).", "a search for a step's saddles with the learned potential PET-MAD (77 atoms): 788 s on 16 vCPUs (AMD EPYC).", "rev-vdW-DF2 search for a saddle and its ends in our DFT code, with the learned potential PET-MAD choosing the steps (77 atoms): 457 s on 16 vCPUs (AMD EPYC).", "rev-vdW-DF2 relaxation of a slab in our DFT code (72 atoms): 25 s on 16 vCPUs (AMD EPYC).", "rev-vdW-DF2 single point on a slab in our DFT code, with a search for lower electronic states, 3 runs (72 to 77 atoms): 14 to 272 s each on 16 vCPUs (AMD EPYC).", "r²SCAN+rVV10 single point on a slab in our DFT code, with a search for lower electronic states, 2 runs (72 to 77 atoms): 85 to 354 s each on 16 vCPUs (AMD EPYC, Intel Xeon).", "optB88-vdW single point on a slab in our DFT code, with a search for lower electronic states, 2 runs (72 to 77 atoms): 27 to 62 s each on 16 vCPUs (AMD EPYC, Intel Xeon).", "RPBE single point on a slab in our DFT code, with a search for lower electronic states, 2 runs (72 to 77 atoms): 19 to 43 s each on 16 vCPUs (AMD EPYC, Intel Xeon).", "searches for saddles and their ends with a learned potential, and not DFT (77 atoms): 27 s on one shared H100.", "rev-vdW-DF2 force constants of an adsorbate by finite differences in our DFT code (77 atoms): 527 s on 16 vCPUs (Intel Xeon)."]}